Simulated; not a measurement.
{"formula": "Ba6AuP3", "space_group": "P2_1/m", "property": "spin–orbit splittings at the band edges", "method": {"name": "r²SCAN with spin–orbit coupling", "program": "dft", "known_error": "In our tests on 11 semiconductors with no atom heavier than tellurium, r²SCAN's split-off energies were typically 5% under the measured ones (in Carrier and Wei, arXiv:cond-mat/0403409), while its gaps are usually too narrow, and its spin splittings have had only one test against measurement (Sakano et al., arXiv:1205.3005)."}, "notes": ["The bands, and so the gap, were made self-consistent with spin–orbit coupling, with no atom moved.", "The crystal has an inversion, which with time reversal keeps every level twofold, so no band's spins are split.", "Coordinates of k are in the reciprocal axes of the conventional cell."], "caution": "The crystal's structure or ground state is in some doubt; see the notes after the results.", "structure": {"cell": {"a": 12.753, "b": 4.726, "c": 13.513, "beta": 108.76}, "sites": [["Ba", "2e", 0.0275, 0.25, 0.391], ["Ba", "2e", 0.0961, 0.25, 0.9371], ["Ba", "2e", 0.3793, 0.25, 0.5475], ["Ba", "2e", 0.5835, 0.25, 0.9127], ["Ba", "2e", 0.6874, 0.25, 0.2439], ["Ba", "2e", 0.7604, 0.25, 0.7163], ["Au", "2e", 0.4452, 0.25, 0.3148], ["P", "2e", 0.0694, 0.25, 0.1703], ["P", "2e", 0.3375, 0.25, 0.9156], ["P", "2e", 0.8173, 0.25, 0.4918]], "relaxed_in": "r²SCAN+rVV10", "starting_structure": "a calculated one from the Alexandria database"}, "values": {"r²SCAN_gap_without_the_coupling_eV": 0.14, "r²SCAN_gap_with_the_coupling_eV": 0.17, "valence_top_at": "near k = (0.17, 0.1, −0.19)", "conduction_bottom_at": "zone-boundary point k = (0.5, 0, 0)", "valence_spin_splitting_meV": 0, "valence_spin_splitting_coefficient_α_eV_Å": 0, "conduction_spin_splitting_meV": 0, "conduction_spin_splitting_coefficient_α_eV_Å": 0}, "ground_state": {"method": "r²SCAN+rVV10", "program": "dft", "energy_above_hull_meV_per_atom": 71, "magnetic_order": "none"}, "notes_on_the_results": {"notes": ["Without the coupling, neither edge is a threefold level that lies clear of the other bands, so no split-off energy is given.", "The remaining notes are on the crystal's structure and ground state.", "In r²SCAN+rVV10, a gap as narrow as this crystal's is often half the real one, or less."]}, "run_times": {"this_property": ["r²SCAN single point (20 atoms, 16 k-points): 41 s on 4 vCPUs (Intel Xeon).", "r²SCAN single point (20 atoms, 56 k-points): 16 s on 16 vCPUs (Intel Xeon).", "r²SCAN single point with band energies, 3 runs (20 atoms, 36 k-points): from 11 s (bands at 26 k-points) to 38 s (bands at 72 k-points) on 16 vCPUs, summing to 79 s.", "r²SCAN+SOC single point with band energies (20 atoms, 30 k-points, with a search for the band edges over many further k-points): 37 s on 16 vCPUs (AMD EPYC).", "Together these used 38 vCPU-minutes."]}}